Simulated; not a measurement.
{"formula": "La3SnO6", "space_group": "R-3", "property": "refractive index and optical absorption", "method": {"name": "r²SCAN by independent particles, moved to HSE06's gap, without excitons, local fields, phonons or spin–orbit coupling", "program": "dft", "known_error": "In our tests on 54 crystals with direct gaps over 1.2 eV, it missed the refractive index measured below the gap by 3% on average, while Abbe numbers were about a quarter too high, and absorption near the edge was often only half the measured."}, "notes": ["r²SCAN misplaces the f levels of La, so the transitions from or to them are unreliable.", "The onsets share the error of HSE06's gap. In our tests on 31 oxides and halides of Zn, Cd, Ga, In, Ge, Sn or Sb, HSE06's gap was nearly always narrower than the measured one, by 0.55 eV on average.", "Coordinates of k are in the reciprocal axes of the conventional cell.", "The remaining notes are on the crystal's structure and ground state.", "The gap in r²SCAN is typically 20 to 30% too narrow, by our tests."], "values": {"refractive_index_at_long_wavelengths": 2.04, "electronic_permittivity": 4.18, "refractive_index_at_589_nm": 2.11, "birefringence_at_long_wavelengths": 0.011, "birefringence_at_589_nm": 0.003, "abbe_number": 20, "onset_of_direct_absorption_at_1_per_μm_eV": 3.42, "onset_above_band_gap_eV": 0.12, "onset_of_direct_absorption_at_10_per_μm_eV": 3.42, "direct_absorption_at_589_nm_per_μm": 0, "efficiency_of_an_ideal_solar_cell_0.5_μm_thick_by_direct_absorption_percent": 0.7}, "structure": {"cell": {"a": 10.299, "c": 11.44}, "sites": [["La", "18f", 0.0394, 0.2662, 0.203], ["Sn", "3a", 0, 0, 0], ["Sn", "3b", 0, 0, 0.5], ["O", "18f", 0.0274, 0.1756, 0.8899], ["O", "18f", 0.0363, 0.2359, 0.4068]], "relaxed_in": "r²SCAN", "starting_structure": "a calculated one from the Alexandria database"}, "ground_state": {"method": "r²SCAN", "program": "dft", "energy_above_hull_meV_per_atom": 104, "magnetic_order": "none"}, "notes_on_the_results": {"notes": ["Every transition is moved up by 0.74 eV, which makes the least direct gap 3.42 eV, as in HSE06. The band gap in HSE06 is 3.31 eV, and without phonons nothing is absorbed between the two.", "The transition across r²SCAN's least direct gap, at the zone-boundary point k = (0, 1, 0.5), is weak: its Kane energy 2|p|²/m is 0.10 eV, as a mean over polarisations (0.00 across c and 0.29 along c). The first transition at that point whose mean Kane energy is 1 eV or more lies 0.94 eV higher. But absorption is strong just above that gap, so the transition across the least direct gap doesn't describe the edge.", "Up to 10 eV, the mean ε₂, smoothed, has peaks of 1.6 at 4.3 eV, 3.8 at 6.0 eV and 5.4 at 7.0 eV."]}, "run_times": {"this_property": ["HSE06 single point with band energies (20 atoms, 32 k-points, bands at 2 k-points): 31 s on 16 vCPUs (AMD EPYC).", "r²SCAN single point with independent-particle optics, 2 runs (20 atoms, 54 k-points): 14 s (1 k-point for the optics, 107 empty bands) and 9.3 min (142 empty bands) on 4 vCPUs (AMD EPYC).", "Together these used 46 vCPU-minutes."]}}